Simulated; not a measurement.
{"material": "amorphous Si₆₅N₂₅H₁₀ at 2.243 g/cm³", "family": "covalent amorphous films", "design": {"base": "Si", "second": "H", "second_percent": 10, "third": "N", "third_percent": 25, "fourth": null, "fourth_percent": 0, "packing": 89}, "nominal_atomic_percent": {"H": 10.0, "N": 25.0, "Si": 65.0}, "method": "One cell of this glass, which learned potentials quenched from the melt and DFT then relaxed. One cell's values scatter about the glass's. Springs hindered gas molecules from forming while it was hot, and where there is Si they also hinder any O from bonding to C or H. The density is an input. So fast a quench leaves far more dangling bonds than a real film has, and the composition may really crystallise or unmix. VASP then calculated the cells in r²SCAN+rVV10 at one k-point, without spin. A cell counts as relaxed if no force is over 0.15 eV/Å. A learned potential proposes how the ions follow a strain or a field, and directions in which it slides are pinned. That can leave one cell's modulus a fifth too high. The moduli are Voigt's averages, an upper bound. Neighbours are counted within 0.4 Å of the sum of their covalent radii but not across four-membered rings, and their means are over the atoms other than hydrogen. The mean bond length averages each kind of bond's median, and leaves out bonds to hydrogen. The formation energy is from the elements' crystals and molecules, whose runs had their own cutoff and k-meshes, with no correction. The electrons' responses are plain r²SCAN's. The spectrum is of independent electrons on a finer mesh, with the empty bands raised by HSE06's shift. The index is at 633 nm, from ε∞ in a finite field, with that spectrum's dispersion. A defect's absorption can pull a cell's index below √ε∞.", "check_against_measurements": {"summary": "Against measurements on deposited films, at their measured densities, this method's mean error, and its root-mean-square error in a change, were: Young's modulus 15% high and 31% (9 cases, and 4 with no value); index 31% high and 76% (10 cases, and 7 with no value); dielectric constant κ 4% low and 23% (13 cases, and 1 with no value). Over amorphous materials of all sorts, they were 1% high and 2% for 50 bond lengths, and 1% high and 13% for 53 coordination numbers. The index did no better than predicting no change. No formation energy or thermal conductivity was compared.", "properties": {"Young's modulus": {"bar": "missed, with an error in a change of 31%, against a bar of 22% and 143% for predicting no change", "least_change_taken_as_resolved": "37%"}, "dielectric constant κ": {"bar": "missed, with an error in a change of 23%, against a bar of 15% and 40% for predicting no change", "least_change_taken_as_resolved": "27%"}, "mean bond length": {"bar": "missed, with an error in a change of 2.7% among films, against a bar of 2% and 22% for predicting no change", "least_change_taken_as_resolved": "4%"}, "mean coordination number": {"bar": "missed, with an error in a change of 13% (15% among films), against a bar of 10% and 69% for predicting no change", "least_change_taken_as_resolved": "17%"}}, "failed": {"refractive index": "an error in a change of 76%, against a bar of 3.5% and 18% for predicting no change"}}, "atoms_in_the_cell": {"H": 11, "N": 27, "Si": 71}, "density_g_per_cm3": 2.243, "youngs_modulus_gpa": 112.435, "mean_coordination": 3.663, "mean_bond_length_angstrom": 2.103, "formation_energy_ev_per_atom": -0.264, "pressure_gpa": -4.082, "bulk_modulus_gpa": 70.453, "shear_modulus_gpa": 45.556, "hse06_gap_between_levels_at_gamma_ev": 0.396, "failures": ["It gave no response to a field. Its ε∞ was very uneven or far too large, as a level in the gap can make it, and is left out."], "structure_from_the_learned_potential": {"cubic_cell_side_angstrom": 12.084, "positions_angstrom": {"H": [[5.959, 10.468, 2.225], [2.079, 11.497, 1.715], [9.598, 10.781, 1.411], [4.397, 9.658, 3.948], [6.37, 5.176, 3.651], [8.448, 8.481, 3.061], [2.11, 10.79, 3.751], [0.092, 0.308, 3.349], [7.649, 6.457, 2.314], [10.547, 10.926, 4.427], [9.914, 1.43, 4.249]], "N": [[4.772, 0.673, 2.701], [5.867, 0.034, 7.396], [8.661, 11.463, 7.669], [6.718, 2.158, 11.212], [10.985, 0.676, 6.301], [4.607, 3.385, 3.337], [2.866, 1.672, 4.817], [0.701, 2.755, 3.114], [5.024, 9.683, 10.454], [7.434, 10.269, 0.034], [6.28, 11.317, 4.617], [0.668, 3.17, 5.959], [9.154, 0.391, 11.554], [7.645, 0.331, 2.107], [8.01, 1.254, 5.847], [3.958, 2.221, 0.207], [5.624, 1.791, 5.232], [8.84, 2.631, 0.948], [5.067, 0.01, 11.952], [9.528, 6.673, 6.28], [11.567, 1.345, 1.005], [9.997, 1.673, 3.264], [4.316, 1.608, 9.481], [6.374, 4.218, 1.225], [6.886, 11.787, 9.91], [7.45, 2.858, 3.472], [2.321, 0.277, 1.235]], "Si": [[2.141, 8.389, 5.991], [3.58, 6.324, 11.716], [4.0, 0.706, 1.122], [2.938, 4.522, 7.957], [0.365, 1.624, 6.788], [6.194, 3.91, 2.899], [8.304, 4.538, 8.5], [1.697, 2.972, 4.537], [5.4, 9.865, 5.029], [0.951, 9.104, 0.195], [1.704, 10.661, 5.182], [10.178, 1.838, 0.061], [8.783, 7.031, 3.123], [10.656, 7.697, 5.395], [4.998, 7.9, 10.526], [0.952, 4.806, 6.639], [3.233, 4.463, 3.421], [6.992, 4.619, 6.496], [4.413, 1.821, 4.019], [5.523, 5.78, 0.972], [11.064, 2.799, 10.163], [2.511, 0.607, 6.211], [2.872, 2.548, 9.132], [9.312, 0.852, 6.951], [7.479, 3.437, 0.104], [12.011, 4.965, 10.363], [9.186, 2.369, 8.797], [2.22, 7.311, 1.301], [10.336, 6.022, 11.597], [11.926, 6.09, 8.329], [10.328, 11.121, 10.677], [9.718, 10.32, 8.539], [4.051, 6.599, 2.814], [1.057, 0.941, 0.195], [8.403, 8.827, 11.56], [5.047, 7.431, 8.249], [0.87, 8.302, 8.099], [8.483, 1.875, 2.485], [11.207, 9.411, 7.007], [6.886, 7.04, 11.644], [1.601, 9.668, 10.012], [4.302, 7.1, 5.211], [8.177, 5.228, 10.803], [6.549, 8.007, 5.614], [1.465, 3.924, 2.005], [6.433, 0.43, 5.834], [7.036, 11.183, 8.267], [6.87, 8.813, 7.836], [0.481, 11.754, 10.368], [3.799, 10.308, 9.268], [7.159, 2.64, 5.187], [11.63, 1.528, 2.728], [0.719, 6.599, 4.989], [8.414, 11.451, 0.849], [8.698, 8.32, 9.183], [4.818, 5.515, 6.914], [9.653, 6.402, 7.986], [8.158, 6.329, 5.285], [10.702, 8.33, 0.064], [4.124, 9.256, 7.108], [11.48, 11.187, 5.556], [0.685, 1.623, 9.068], [0.651, 6.092, 2.562], [2.311, 4.746, 10.458], [2.37, 2.937, 12.03], [6.197, 11.751, 2.897], [7.85, 1.096, 10.379], [6.053, 10.876, 11.196], [5.056, 1.573, 11.103], [10.626, 6.63, 1.761], [4.302, 0.323, 8.202]]}}, "structure_relaxed_by_dft": {"cubic_cell_side_angstrom": 12.084, "positions_angstrom": {"H": [[5.974, 10.464, 2.213], [2.091, 11.576, 1.798], [9.629, 10.806, 1.458], [4.356, 9.663, 3.988], [6.346, 5.177, 3.643], [8.412, 8.525, 3.012], [2.127, 10.771, 3.708], [0.074, 0.296, 3.363], [7.556, 6.484, 2.296], [10.53, 10.895, 4.459], [9.903, 1.344, 4.221]], "N": [[4.783, 0.68, 2.701], [5.891, 0.012, 7.408], [8.691, 11.431, 7.663], [6.746, 2.148, 11.192], [11.003, 0.67, 6.309], [4.6, 3.375, 3.351], [2.88, 1.661, 4.84], [0.717, 2.734, 3.088], [5.02, 9.688, 10.465], [7.465, 10.256, 0.036], [6.273, 11.325, 4.613], [0.683, 3.149, 5.955], [9.183, 0.401, 11.547], [7.646, 0.343, 2.092], [8.024, 1.26, 5.867], [3.976, 2.225, 0.187], [5.637, 1.79, 5.245], [8.854, 2.649, 0.946], [5.099, 0.016, 11.956], [9.528, 6.703, 6.263], [11.575, 1.35, 0.989], [9.993, 1.667, 3.258], [4.326, 1.6, 9.482], [6.345, 4.191, 1.211], [6.921, 11.762, 9.905], [7.439, 2.857, 3.476], [2.337, 0.314, 1.246]], "Si": [[2.136, 8.378, 5.956], [3.534, 6.337, 11.735], [4.021, 0.717, 1.119], [2.945, 4.525, 7.997], [0.37, 1.613, 6.804], [6.181, 3.905, 2.894], [8.297, 4.555, 8.512], [1.709, 2.953, 4.516], [5.392, 9.874, 5.04], [0.948, 9.231, 0.28], [1.679, 10.647, 5.131], [10.184, 1.855, 0.053], [8.705, 7.06, 3.082], [10.636, 7.759, 5.358], [4.971, 7.894, 10.53], [0.961, 4.791, 6.616], [3.219, 4.443, 3.357], [6.983, 4.638, 6.504], [4.427, 1.809, 4.032], [5.486, 5.752, 0.946], [11.069, 2.831, 10.151], [2.501, 0.572, 6.212], [2.881, 2.541, 9.144], [9.327, 0.843, 6.969], [7.484, 3.442, 0.093], [11.996, 5.005, 10.359], [9.203, 2.377, 8.777], [2.18, 7.357, 1.297], [10.32, 6.093, 11.581], [11.919, 6.069, 8.293], [10.376, 11.069, 10.728], [9.768, 10.316, 8.565], [4.025, 6.6, 2.806], [1.071, 0.95, 0.183], [8.393, 8.764, 11.621], [5.025, 7.458, 8.263], [0.928, 8.269, 8.1], [8.48, 1.887, 2.483], [11.254, 9.396, 7.019], [6.855, 7.016, 11.633], [1.606, 9.604, 10.05], [4.29, 7.086, 5.204], [8.175, 5.23, 10.803], [6.529, 8.038, 5.616], [1.428, 3.94, 1.97], [6.447, 0.424, 5.839], [7.061, 11.131, 8.267], [6.897, 8.772, 7.88], [0.5, 11.729, 10.376], [3.781, 10.293, 9.283], [7.168, 2.647, 5.198], [11.628, 1.517, 2.72], [0.682, 6.578, 4.961], [8.444, 11.448, 0.857], [8.726, 8.308, 9.217], [4.813, 5.546, 6.954], [9.658, 6.418, 7.976], [8.139, 6.361, 5.286], [10.713, 8.38, 0.09], [4.095, 9.254, 7.094], [11.487, 11.173, 5.568], [0.685, 1.6, 9.098], [0.607, 6.086, 2.516], [2.303, 4.789, 10.427], [2.383, 2.945, 12.038], [6.207, 11.753, 2.887], [7.883, 1.08, 10.36], [6.075, 10.87, 11.198], [5.086, 1.571, 11.098], [10.569, 6.655, 1.755], [4.325, 0.296, 8.212]]}}, "run_times": ["melt and quenches on learned NEPs in LAMMPS, and an anneal on PET-MAD-S 1.6, 6 runs (108 to 109 atoms): 2,814 to 3,683 s each on 4 vCPUs (Intel Xeon).", "r²SCAN+rVV10 relaxation in VASP, 6 runs (108 to 109 atoms): 371 to 1,136 s each on 16 vCPUs (AMD EPYC, Intel Xeon).", "r²SCAN response to a field in VASP, 3 runs (108 to 109 atoms): 1,288 to 4,168 s each on 16 vCPUs (AMD EPYC, Intel Xeon).", "r²SCAN response to a field in VASP (again, by damped steps, as the Born charges had missed their sum rule) (108 atoms): 5,479 s on 16 vCPUs (AMD EPYC).", "r²SCAN+rVV10 force constants in VASP, 3 runs (108 to 109 atoms): 709 to 889 s each on 16 vCPUs (AMD EPYC).", "r²SCAN+rVV10 elastic constants in VASP, 6 runs (108 to 109 atoms): 823 to 1,857 s each on 16 vCPUs (AMD EPYC, Intel Xeon).", "HSE06 levels in VASP, 4 runs (108 to 109 atoms): 98 to 259 s each on 16 vCPUs (AMD EPYC, Intel Xeon).", "r²SCAN optical spectrum in VASP, 4 runs (108 to 109 atoms): 497 to 1,063 s each on 16 vCPUs (AMD EPYC, Intel Xeon).", "r²SCAN response to a field in VASP, with no result: 96 s on 16 vCPUs (AMD EPYC)."]}